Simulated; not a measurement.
{"material": "amorphous SiO₂/largely crystalline HfO₂ with an oxide layer of 75% V and 25% Lu", "family": "dipole layers between amorphous silica and largely crystalline hafnia", "design": {"dopant": "Lu", "codopant": "V", "share": 75}, "added_cations_1e14_per_cm2": {"Lu": 1.81, "V": 5.44}, "method": "Learned potentials made this structure. NEP89 quenched the two films, and PET-MAD relaxed them, and then, with every mass set to 25 u, melted the middle of the stack at 5000 K, held it at 3200 K for 4.5 ps, cooled it to 1400 K in 9 ps and then to 100 K, and relaxed it. r²SCAN at 500 eV (PAW, Γ point, dipole correction) then relaxed it for up to 12 steps, towards 0.12 eV/Å. Atoms tagged 0 stayed where the potentials put them, and those tagged 2 moved as one body. The undoped stacks' and crystalline oxides' values were calculated beforehand in the DFT code, with the same PAW files. A threshold shift is the vacuum step of a blank, which is the same stack with a layer of HfO₂, less this stack's.", "check_against_measurements": "This method missed its check: for six elements, differences between mean shifts were 0.32 V off, where 0.25 was allowed and predicting no change gives 0.44. That supports a large change's direction, and not its size. The other quantities are unchecked. No measured shift was compared for Lu. No measured shift was compared for V.", "limits": "There is no silicon channel, gate metal or fixed charge, and the layer was put at the interface by hand. The potentials have no explicit long-range electrostatics. PET-MAD's energies favour large dipoles more than r²SCAN's do, so it probably exaggerates differences between layers. The slab's free faces can set its gap. The melt's height is fixed by an assumed volume for each oxide, which the added thickness mostly repeats.", "note": "This is one small glass. Its step scatters from glass to glass by 0.6 to 1.2 V, depending on the layer, so only the mean of many is a prediction. A state's shares are as the DFT code divides it among the atoms, and another division would give other shares.", "zero_of_the_shifts": "The blank only adds HfO₂ to HfO₂, which should shift nothing, yet its vacuum step lies 0.26 ± 0.05 V from that of the stack with no layer, for an unknown cause. So the zero of these shifts is unsure by about that much, and those from the blank were mostly more negative than the measured ones. This layer's mean shift is negative from the blank and positive from the stack with no layer, so the calculation doesn't show which way it moves a threshold.", "threshold_shift_of_all_cells_V": {"mean": -0.112, "standard_error": 0.066, "cells": 127, "mean_from_the_stack_with_no_layer": 0.15}, "r2SCAN": {"vacuum_step_hafnia_less_silica_eV": -1.108, "slab_gap_eV": 2.471, "highest_filled_state_shares": {"O": 0.96, "Si": 0.0, "Hf": 0.04, "Lu": 0.0, "V": 0.0}, "lowest_empty_state_shares": {"O": 0.26, "Si": 0.0, "Hf": 0.03, "Lu": 0.0, "V": 0.71}, "threshold_shift_V": -0.669, "largest_force_left_eV_per_angstrom": 0.084, "dopants": {"Lu": {"effective_coordination_number": 6.45, "oxygen_bond_angstrom": 2.307, "share_of_its_oxygens_on_Si": 0.36, "share_of_its_oxygens_on_Hf": 0.79}, "V": {"effective_coordination_number": 3.91, "oxygen_bond_angstrom": 1.723, "share_of_its_oxygens_on_Si": 0.17, "share_of_its_oxygens_on_Hf": 0.67}}, "Si_O_Si_bridges": 41, "oxygens_on_one_Si": 14, "O_O_bonds": 0}, "structure_from_the_learned_potentials": {"cell_angstrom": [10.5, 10.5, 30.0], "elements": "O O Si O Si Si Si O O O O Si O O O O O O O Si O Si O Si O Si Si O O Si O Si O O O O O Si O O Si O Si Si O O Si O O O O Si Si O O O Si O Si O O O O O O O O Si O Si Si O O O O O Hf O O Hf Hf Hf O O Hf O O O O O Hf O O Hf Hf Hf Hf O O O O O Hf O Hf O O O Hf O O O O O O O Hf Hf Hf Hf Hf O Hf Hf O O O O O O Hf O O Hf O O O Hf O O Hf O O O Lu O O O V O O O O V V O O O O V O O O V O V O O O Lu", "tags": "10101110010010010110101010010010010000111011101000000100111001110110001011212111111121122221121212111121122121122222111111212111111121111221111111111111111111111111111111", "positions_angstrom": [[3.443, 1.09, 9.821], [4.858, 1.587, 7.579], [4.804, 6.678, 9.494], [4.294, 5.002, 6.657], [0.064, 3.975, 11.881], [2.54, 2.601, 12.769], [4.594, 1.114, 16.694], [9.667, 4.363, 6.061], [8.791, 8.791, 8.205], [0.926, 2.872, 12.71], [9.619, 6.216, 7.725], [8.195, 3.984, 6.682], [3.723, 5.737, 10.287], [8.882, 0.385, 5.11], [7.023, 5.058, 6.326], [9.732, 3.464, 10.566], [2.601, 3.229, 5.846], [0.145, 9.468, 11.944], [7.185, 3.308, 10.661], [2.325, 1.642, 5.946], [2.856, 5.74, 12.845], [7.65, 1.052, 5.956], [7.136, 5.921, 13.384], [9.894, 7.629, 8.461], [4.85, 7.506, 13.098], [5.708, 5.776, 6.914], [1.197, 8.036, 6.185], [9.419, 6.872, 12.49], [0.794, 8.129, 7.783], [0.125, 5.529, 6.631], [5.568, 7.612, 10.581], [8.999, 10.402, 8.21], [2.305, 1.253, 7.549], [1.096, 5.052, 11.187], [0.942, 1.291, 5.204], [7.701, 0.554, 7.508], [5.988, 5.991, 8.502], [3.509, 1.893, 8.456], [6.283, 9.497, 12.603], [8.481, 0.41, 12.398], [2.736, 5.064, 11.4], [0.524, 9.231, 5.333], [5.23, 8.554, 11.887], [5.944, 6.789, 14.117], [9.135, 6.236, 15.065], [8.339, 3.732, 8.279], [8.776, 5.817, 13.576], [3.242, 3.494, 8.466], [4.696, 9.592, 7.022], [5.389, 7.23, 6.252], [7.774, 2.646, 5.903], [4.857, 0.524, 6.321], [4.173, 8.086, 6.93], [8.275, 5.686, 10.328], [3.883, 7.493, 8.424], [3.593, 0.827, 5.337], [8.393, 4.088, 9.886], [5.58, 0.994, 15.379], [8.952, 7.026, 10.966], [1.544, 5.079, 7.291], [6.196, 0.616, 5.422], [5.433, 3.838, 12.742], [3.126, 3.487, 11.515], [8.175, 8.492, 10.995], [0.556, 6.672, 5.564], [9.223, 0.366, 9.749], [10.203, 7.384, 10.009], [10.387, 0.167, 5.69], [2.803, 8.039, 6.069], [2.924, 4.26, 7.061], [3.869, 0.596, 11.283], [10.269, 0.291, 7.3], [5.09, 2.763, 21.441], [8.524, 0.898, 22.1], [6.108, 4.511, 23.066], [10.253, 8.624, 16.738], [1.833, 6.258, 24.043], [5.056, 6.259, 21.632], [10.044, 9.764, 19.327], [1.487, 6.237, 20.384], [3.636, 7.558, 18.185], [1.759, 9.566, 16.394], [7.707, 6.254, 20.504], [8.508, 8.112, 22.069], [9.518, 1.009, 23.821], [4.646, 5.824, 17.692], [0.635, 0.959, 20.756], [6.106, 1.011, 23.073], [8.304, 2.759, 24.168], [3.163, 8.009, 24.004], [6.996, 6.264, 22.448], [9.147, 8.934, 14.309], [5.341, 0.864, 18.127], [1.833, 9.755, 24.046], [4.107, 7.997, 22.144], [6.997, 2.76, 22.448], [1.539, 2.772, 20.309], [8.302, 6.253, 24.163], [4.361, 2.732, 16.741], [5.293, 8.555, 18.215], [7.769, 2.742, 20.551], [0.572, 8.034, 20.798], [9.52, 4.51, 23.808], [3.156, 7.792, 20.222], [5.272, 3.019, 14.795], [3.159, 1.007, 23.994], [0.082, 2.751, 23.105], [2.78, 1.041, 12.371], [6.996, 9.761, 22.451], [8.531, 4.521, 22.1], [2.573, 6.238, 22.186], [8.302, 9.755, 24.174], [0.081, 6.257, 23.107], [0.08, 9.755, 23.116], [6.106, 8.011, 23.075], [0.793, 4.504, 24.881], [4.092, 4.525, 22.158], [4.056, 1.018, 22.096], [6.718, 9.854, 18.466], [9.072, 4.497, 20.161], [8.364, 7.696, 16.223], [6.481, 4.102, 15.919], [9.518, 8.009, 23.817], [9.018, 7.839, 20.078], [3.161, 4.511, 23.993], [7.886, 9.832, 16.427], [7.426, 9.832, 20.367], [2.567, 9.764, 22.101], [3.183, 1.307, 20.165], [3.364, 2.892, 14.116], [2.916, 6.421, 14.657], [5.019, 9.76, 21.604], [0.793, 1.009, 24.89], [9.106, 1.173, 20.15], [3.998, 9.495, 11.373], [8.191, 8.349, 18.296], [3.208, 4.366, 20.316], [1.832, 2.756, 24.041], [0.792, 8.004, 24.888], [10.058, 2.82, 19.466], [1.58, 9.7, 20.237], [0.008, 4.568, 17.353], [0.561, 4.507, 20.947], [2.573, 2.743, 22.205], [7.191, 10.287, 14.261], [1.238, 7.676, 14.108], [2.166, 9.23, 18.371], [6.686, 7.937, 15.02], [0.238, 8.98, 13.703], [10.014, 6.208, 19.477], [3.266, 0.285, 16.407], [7.439, 6.187, 17.283], [2.938, 7.886, 16.221], [9.13, 9.961, 11.264], [6.338, 2.659, 12.07], [2.152, 5.018, 15.781], [2.151, 3.236, 18.341], [2.016, 6.081, 18.416], [9.429, 4.446, 12.98], [9.526, 10.094, 17.549], [5.295, 1.378, 11.536], [0.288, 0.557, 17.102], [6.912, 2.083, 13.598], [1.587, 4.638, 17.392], [0.982, 10.22, 14.547], [6.184, 5.067, 17.349], [6.338, 4.037, 18.671], [8.319, 0.79, 18.315], [4.865, 5.881, 14.918], [4.425, 2.936, 19.069]]}, "structure_after_r2SCAN": {"cell_angstrom": [10.5, 10.5, 30.0], "elements": "O O Si O Si Si Si O O O O Si O O O O O O O Si O Si O Si O Si Si O O Si O Si O O O O O Si O O Si O Si Si O O Si O O O O Si Si O O O Si O Si O O O O O O O O Si O Si Si O O O O O Hf O O Hf Hf Hf O O Hf O O O O O Hf O O Hf Hf Hf Hf O O O O O Hf O Hf O O O Hf O O O O O O O Hf Hf Hf Hf Hf O Hf Hf O O O O O O Hf O O Hf O O O Hf O O Hf O O O Lu O O O V O O O O V V O O O O V O O O V O V O O O Lu", "tags": "10101110010010010110101010010010010000111011101000000100111001110110001011212111111121122221121212111121122121122222111111212111111121111221111111111111111111111111111111", "positions_angstrom": [[3.453, 1.065, 9.806], [4.858, 1.587, 7.579], [4.816, 6.681, 9.488], [4.294, 5.002, 6.657], [0.103, 3.953, 11.857], [2.578, 2.579, 12.75], [4.678, 1.028, 16.658], [9.667, 4.363, 6.061], [8.791, 8.791, 8.205], [0.966, 2.859, 12.696], [9.619, 6.216, 7.725], [8.195, 3.984, 6.682], [3.751, 5.731, 10.28], [8.882, 0.385, 5.11], [7.023, 5.058, 6.326], [9.777, 3.459, 10.532], [2.601, 3.229, 5.846], [0.213, 9.419, 11.911], [7.217, 3.289, 10.653], [2.325, 1.642, 5.946], [2.918, 5.712, 12.836], [7.65, 1.052, 5.956], [7.187, 5.888, 13.349], [9.894, 7.629, 8.461], [4.92, 7.479, 13.072], [5.708, 5.776, 6.914], [1.197, 8.036, 6.185], [9.482, 6.833, 12.478], [0.794, 8.129, 7.783], [0.125, 5.529, 6.631], [5.6, 7.615, 10.557], [8.999, 10.402, 8.21], [2.305, 1.253, 7.549], [1.135, 5.041, 11.186], [0.942, 1.291, 5.204], [7.701, 0.554, 7.508], [5.988, 5.991, 8.502], [3.509, 1.893, 8.456], [6.335, 9.488, 12.575], [8.56, 0.393, 12.415], [2.775, 5.048, 11.392], [0.524, 9.231, 5.333], [5.275, 8.545, 11.872], [5.999, 6.752, 14.088], [9.197, 6.18, 15.04], [8.339, 3.732, 8.279], [8.823, 5.776, 13.55], [3.242, 3.494, 8.466], [4.696, 9.592, 7.022], [5.389, 7.23, 6.252], [7.774, 2.646, 5.903], [4.857, 0.524, 6.321], [4.173, 8.086, 6.93], [8.292, 5.672, 10.329], [3.883, 7.493, 8.424], [3.593, 0.827, 5.337], [8.42, 4.077, 9.883], [5.656, 0.925, 15.343], [8.988, 7.001, 10.966], [1.544, 5.079, 7.291], [6.196, 0.616, 5.422], [5.462, 3.818, 12.725], [3.16, 3.47, 11.497], [8.225, 8.474, 11.02], [0.556, 6.672, 5.564], [9.235, 0.351, 9.755], [10.225, 7.37, 10.0], [10.387, 0.167, 5.69], [2.803, 8.039, 6.069], [2.924, 4.26, 7.061], [3.892, 0.573, 11.264], [10.269, 0.291, 7.3], [5.204, 2.667, 21.409], [8.623, 0.809, 22.076], [6.212, 4.422, 23.042], [10.336, 8.548, 16.706], [1.938, 6.168, 24.019], [5.167, 6.171, 21.605], [10.166, 9.685, 19.287], [1.588, 6.163, 20.374], [3.729, 7.488, 18.161], [1.846, 9.476, 16.364], [7.821, 6.176, 20.484], [8.61, 8.031, 22.046], [9.623, 0.92, 23.797], [4.723, 5.751, 17.642], [0.736, 0.865, 20.757], [6.211, 0.922, 23.049], [8.409, 2.67, 24.144], [3.267, 7.92, 23.98], [7.1, 6.174, 22.424], [9.215, 8.886, 14.281], [5.434, 0.772, 18.084], [1.938, 9.666, 24.022], [4.216, 7.907, 22.129], [7.101, 2.671, 22.424], [1.642, 2.687, 20.306], [8.407, 6.164, 24.139], [4.426, 2.641, 16.708], [5.384, 8.475, 18.182], [7.885, 2.661, 20.529], [0.676, 7.971, 20.789], [9.624, 4.42, 23.784], [3.256, 7.708, 20.19], [5.318, 2.965, 14.77], [3.263, 0.918, 23.97], [0.186, 2.662, 23.081], [2.796, 1.02, 12.344], [7.101, 9.672, 22.427], [8.626, 4.437, 22.08], [2.69, 6.155, 22.166], [8.406, 9.666, 24.15], [0.185, 6.168, 23.083], [0.185, 9.666, 23.092], [6.21, 7.922, 23.051], [0.898, 4.415, 24.857], [4.202, 4.434, 22.138], [4.165, 0.926, 22.082], [6.817, 9.771, 18.441], [9.196, 4.416, 20.149], [8.445, 7.632, 16.204], [6.529, 4.053, 15.873], [9.623, 7.92, 23.793], [9.13, 7.765, 20.062], [3.265, 4.422, 23.969], [7.964, 9.758, 16.42], [7.532, 9.746, 20.339], [2.681, 9.673, 22.082], [3.283, 1.206, 20.141], [3.408, 2.851, 14.096], [2.969, 6.346, 14.664], [5.129, 9.669, 21.576], [0.897, 0.92, 24.866], [9.217, 1.09, 20.132], [4.03, 9.474, 11.373], [8.301, 8.28, 18.276], [3.314, 4.269, 20.302], [1.936, 2.667, 24.017], [0.896, 7.914, 24.864], [10.179, 2.732, 19.465], [1.698, 9.628, 20.217], [0.089, 4.467, 17.387], [0.673, 4.426, 20.945], [2.693, 2.649, 22.187], [7.275, 10.224, 14.255], [1.289, 7.607, 14.101], [2.252, 9.143, 18.335], [6.756, 7.888, 14.996], [0.309, 8.924, 13.676], [10.129, 6.134, 19.47], [3.358, 0.189, 16.366], [7.523, 6.117, 17.259], [3.023, 7.806, 16.196], [9.188, 9.937, 11.271], [6.362, 2.633, 12.051], [2.209, 4.936, 15.77], [2.257, 3.15, 18.331], [2.104, 5.988, 18.399], [9.455, 4.402, 12.949], [9.618, 10.021, 17.537], [5.316, 1.357, 11.509], [0.368, 0.481, 17.06], [6.94, 2.042, 13.564], [1.669, 4.544, 17.39], [1.07, 10.152, 14.516], [6.261, 4.999, 17.321], [6.403, 3.942, 18.624], [8.419, 0.712, 18.294], [4.926, 5.832, 14.886], [4.508, 2.838, 19.043]]}, "run_times": ["melt and quench of 2 cells with the learned potential PET-MAD, 64 runs (170 atoms): 2,165 to 5,495 s each on 4 vCPUs (AMD EPYC, Intel Xeon).", "r²SCAN relaxation, 128 runs (170 atoms): 115 to 897 s each on 16 vCPUs (AMD EPYC, Intel Xeon).", "HSE06 single point, 4 runs (170 atoms): 672 to 1,406 s each on 16 vCPUs (AMD EPYC, Intel Xeon)."]}